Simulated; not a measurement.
{"formula": "Sc5Co4Zn", "space_group": "P4/mmm", "property": "relaxed structure and formation energy", "method": {"name": "r²SCAN", "program": "dft", "known_error": "On magnetic metals in our tests, it missed measured formation enthalpies by 0.08 eV per atom and volumes by 2% on average. Its competing phases and elements may have used one too. Put on one zero, their energies agreed within 0.13 meV per atom in nine of ten, but about one magnetic run in fifty ended in another state."}, "notes": ["A learned potential took the relaxation's first steps, and DFT finished it. No distortion of lower symmetry was looked for, except any that an order of spins or orbitals brings, so the crystal may be unstable against one.", "The hull is built from a list of measured and predicted phases of these elements, in the same method. Most of those were relaxed by a learned potential and then loosely by DFT, which in a few left the potential's cell as it was.", "In our tests the cohesive energies of 22 transition metals missed by 0.4 eV per atom on average, and a compound carries its elements' errors in proportion.", "The states at the Fermi level are averaged over about 0.1 eV.", "A label such as Sc1 counts that element's sites, in the structure's order.", "Our list of phases has no other structure of this formula, so none was compared.", "r²SCAN puts the magnetic metals Cr, Fe and Co too low in energy beside many of their compounds, so one that has been made can seem unstable, most of all where that element is among its competing phases. In our tests, the formation energies of CoSb, Co₂P, Zr₂Co, HfCo₂, FeGe, FeSi and Cr₃Si lay about 0.1 to 0.2 eV per atom above measured ones, but those of Pt's alloys with Cr or Fe (CrPt₃, FePt, FePt₃ and Fe₃Pt) lay about as far below.", "r²SCAN can give a metal moments that are too large, or that the real one lacks, and can choose the wrong order."], "structure": {"cell": {"a": 3.167, "c": 16.107}, "sites": [["Sc", "1a", 0, 0, 0], ["Sc", "2g", 0, 0, 0.193], ["Sc", "2g", 0, 0, 0.3856], ["Co", "2h", 0.5, 0.5, 0.0973], ["Co", "2h", 0.5, 0.5, 0.2938], ["Zn", "1d", 0.5, 0.5, 0.5]], "relaxed_in": "r²SCAN", "before_relaxation": {"source": "a calculated one from the Open Quantum Materials Database", "space_group": "P4/mmm", "cell": {"a": 3.127, "c": 16.177}, "sites": [["Sc", "1a", 0, 0, 0], ["Sc", "2g", 0, 0, 0.1917], ["Sc", "2g", 0, 0, 0.3833], ["Co", "2h", 0.5, 0.5, 0.0959], ["Co", "2h", 0.5, 0.5, 0.2907], ["Zn", "1d", 0.5, 0.5, 0.5]]}}, "values": {"formation_energy_eV_per_atom": -0.326, "energy_above_hull_meV_per_atom": 4, "cohesive_energy_eV_per_atom": 4.38, "band_gap_eV": 0.0, "states_at_fermi_level_per_eV_per_atom": 0.42, "unenhanced_sommerfeld_coefficient_mJ_per_K2_per_mol_of_atoms": 1.0, "density_g_per_cm3": 5.4, "volume_Å3_per_atom": 16.16, "magnetic_order": "antiferromagnetic", "kind_of_order_is_decided_in_this_method": true, "net_moment_μB_per_formula_unit": 0.0, "dimensions_of_bonding": 3, "is_polar": false, "nearest_neighbours_Å": {"Sc–Co": 2.68, "Sc–Zn": 2.9}, "neighbours": {"Sc1": "8 Co at 2.73 Å and 6 Sc (2 at 3.11 and 4 at 3.17 Å)", "Sc2": "8 Co (4 at 2.72 and 4 at 2.77 Å) and 6 Sc (1 at 3.10, 1 at 3.11 and 4 at 3.17 Å)", "Sc3": "4 Co at 2.68 Å, 4 Zn at 2.90 Å and 6 Sc (1 at 3.10, 4 at 3.17 and 1 at 3.68 Å)", "Co1": "8 Sc (4 at 2.72 and 4 at 2.73 Å) and 6 Co (1 at 3.13 and 5 at 3.17 Å)", "Co2": "8 Sc (4 at 2.68 and 4 at 2.77 Å) and 5 Co at 3.17 Å", "Zn": "8 Sc at 2.90 Å and 4 Zn at 3.17 Å"}, "shortest_distances_of_other_pairs_Å": {"Co–Zn": 3.32}, "lowest_mixture_of_other_formulas": [{"formula": "Sc3Co2Zn", "space_group": "P4/mmm", "share_of_atoms": 0.6, "formation_energy_eV_per_atom": -0.353, "structure_is_from": "OQMD"}, {"formula": "ScCo", "space_group": "Pm-3m", "share_of_atoms": 0.4, "formation_energy_eV_per_atom": -0.295, "structure_is_from": "the Materials Project"}], "energy_above_that_mixture_meV_per_atom": 4}, "notes_on_the_results": {"notes": ["The formation energy is relative to hcp Sc (ferromagnetic in r²SCAN, unlike the real metal; the moments lower it by about 40 meV per atom), ferromagnetic fcc Co (lower in r²SCAN than its usual form) and hcp Zn.", "The relaxed crystal is itself among the listed phases, one from OQMD."]}, "run_times": {"relaxation_and_ground_state": ["The learned potential PET-OMat, first guess at the structure, which DFT may not use (10 atoms): 11 s on 4 vCPUs (AMD EPYC).", "r²SCAN single point, 2 runs (10 atoms, spin-polarised): 21 s (50 k-points) and 56 s (288 k-points, light settings) on 4 vCPUs (AMD EPYC).", "r²SCAN single point, 5 runs (20 atoms, 144 k-points, spin-polarised, light settings): 20 s to 3.1 min each on 16 vCPUs (AMD EPYC), summing to 4.6 min.", "r²SCAN relaxation, 7 runs (spin-polarised): from 19 s (10 atoms, 288 k-points, 6 steps) to 71 s (20 atoms, 120 k-points, 5 steps) on 16 vCPUs (AMD EPYC), summing to 4.1 min.", "r²SCAN single point, 9 runs (10 atoms): from 13 s (288 k-points, light settings) to 86 s (512 k-points, spin-polarised) on 4 vCPUs (AMD EPYC), summing to 5.0 min.", "r²SCAN single point, 16 runs (20 atoms, spin-polarised): from 11 s to 27 s (both of those: 144 k-points, light settings) on 16 vCPUs (AMD EPYC), summing to 5.3 min.", "r²SCAN single point with band energies (20 atoms, 256 k-points, bands at 113 k-points, spin-polarised): 45 s on 16 vCPUs (AMD EPYC).", "Together these used 4.4 vCPU-hours."]}}